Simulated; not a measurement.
{"step": "CH3C(C)CH2* → CH3C(C)CH* + H*", "face": "W(110)", "about": "Part of a network of reactions for the thermal atomic layer deposition of W on itself. The slab was cut from the crystal at rev-vdW-DF2's lattice (a = 3.172 Å), and is 6.7 Å thick, with its lowest 50% of atoms held. In rev-vdW-DF2's tests of this slab with Cl, CO and an adatom, a finer k-mesh than the energies' moved an energy of adsorption by up to 0.04 eV (2.1%), a wider cell (where the site was the same) by 0.010 eV (0.5%), and more held layers by 0.02 eV (0.8%), where the percentages are of those energies' mean size.", "method": "Plane-wave PAW DFT in our DFT code. rev-vdW-DF2 made the structures and vibrations, from starts that learned potentials proposed, and r²SCAN+rVV10, optB88-vdW and RPBE are single points on those structures. optB88-vdW is close kin to rev-vdW-DF2, so their agreement shows little, and RPBE has no dispersion, so it binds large fragments too weakly. A star marks what is adsorbed. Each fragment is alone in its cell on a clean face, where a film that grows is crowded and rough. Energies are electronic, with no zero-point energy unless they say so. The slab is W64, with its lowest 32 atoms held, in a cell of 1.14 nm² by 25 Å, with a dipole correction. Its k-mesh is 3×3 for structures and 3×3 for energies, which are extrapolated from a Gaussian smearing of 0.2 eV. Each energy had a search for lower electronic states. rev-vdW-DF2's also tested for a magnet, and the other methods have spin only where it found one. Wavenumbers are with the slab held still, so by the reduced mass the stretch of a bond to one of its atoms is too low, by up to about half where that atom is much the lighter. Reactants and products are each at their lowest found, and apart, from runs that aren't among those timed here. Atoms count as bonded within 1.22 times the sum of their covalent radii plus 0.1 Å, and hollows of different stacking aren't told apart.", "search": "The learned potential PET-MAD began 18 scans and 40 guesses with the bonds half made, and refined the lowest, which it also tried at 24 other places. Another learned potential climbed from 32 copies of the lowest tops. DFT tried 3 of the lowest paths, and a lower one may exist. Moves between sites and conformers are taken to be faster than the step. One calculator jumped between all these structures, which is the likely cause of any warning on its trajectory's energy.", "known_errors": ["Against 15 barriers of small molecules on Ru, Rh, Ir and NiAl, derived from measurements (three are those of functionals that match molecular beams, one of them RPBE), the mean absolute error was 0.41 eV (46% of the mean size) in rev-vdW-DF2, 0.50 (55%) in r²SCAN+rVV10, 0.35 (39%) in optB88-vdW and 0.16 (18%) in RPBE. On average rev-vdW-DF2 put the 7 from the gas 0.56 eV (77%) too low, the 5 splittings on the surface 0.29 eV (31%) too low and the 3 recombinations 0.28 eV (22%) too high. In rev-vdW-DF2, 29 differences between them of over 0.2 eV (0.87 on average) were 58% off, and 86% had the right sign. So rev-vdW-DF2 missed our pass mark (0.2 eV and 25%, with differences under 50% off and 85% right in sign). RPBE met it. Trends between faces are barely tested. No measured case had a halogen, a precursor or a large ligand, or was on Mo or a silicide.", "A random 162 steps were searched again on PET-MAD alone, about three times as hard and from another seed. In rev-vdW-DF2 its top was over 0.1 eV lower (about 14% of a typical barrier) in 24, and that much higher in 11. Only 10 of the lower ones were converged saddles that lead to the products, and those were at most 0.5 eV lower.", "As a test of the program alone, VASP made r²SCAN+rVV10 single points on the same structures for 1099 steps of smaller fragments without spin. Its barriers differed from our DFT code's by a mean 0.004 eV (0.6% of their mean size), and by at most 0.03."], "outcome": "The top is a saddle that was converged on DFT's forces, with a negative curvature along its mode. DFT relaxations from its two sides gave the structures before and after it. Those could stop at 0.05 eV/Å, so either may be a shelf and no true minimum.", "top_above_the_reactants_eV": {"rev-vdW-DF2": 0.4, "r²SCAN+rVV10": 0.4, "optB88-vdW": 0.43, "RPBE": 0.38, "range": "0.05 eV, 12% of their mean size (0.03 eV without RPBE)"}, "reaction_energy_eV": {"rev-vdW-DF2": -0.56, "r²SCAN+rVV10": -0.77, "optB88-vdW": -0.49, "RPBE": -0.58, "range": "0.28 eV, 47% of their mean size (0.28 eV without RPBE)", "signs": "agree"}, "rates": {"about": "By transition-state theory, at kT/h over the highest in free energy of the top and the two sides, with no tunnelling, diffusion or count of equivalent paths. Where two fragments meet, a constant is per site, and is to be multiplied by both coverages. The adsorbate's atoms vibrate harmonically on a rigid slab, with imaginary modes and those under 50 cm⁻¹ raised to that, which understates the entropy of what is loosely bound.", "°C": [200, 300, 400], "forward": {"rev-vdW-DF2_zero_point_change_to_the_top_eV": -0.14, "rev-vdW-DF2_prefactor_over_the_top_at_300_°C_per_s": "1.5e+13", "log10_rate_constant_per_s": {"rev-vdW-DF2": [10.4, 10.9, 11.3], "r²SCAN+rVV10": [10.3, 10.9, 11.3], "optB88-vdW": [10.1, 10.7, 11.1], "RPBE": [10.6, 11.1, 11.5], "range": [0.5, 0.4, 0.4], "range_without_RPBE": [0.3, 0.2, 0.2]}}, "backward": {"rev-vdW-DF2_zero_point_change_to_the_top_eV": -0.01, "rev-vdW-DF2_prefactor_over_the_top_at_300_°C_per_s": "6.4e+12", "log10_rate_constant_per_s": {"rev-vdW-DF2": [2.7, 4.5, 5.8], "r²SCAN+rVV10": [0.4, 2.6, 4.2], "optB88-vdW": [3.1, 4.9, 6.1], "RPBE": [2.7, 4.5, 5.7], "range": [2.7, 2.3, 1.9], "range_without_RPBE": [2.7, 2.3, 1.9]}}}, "in_rev-vdW-DF2": {"apart": {"CH3C(C)CH2*": "C to 3 W; C to 1 W; C to 2 W; H to 1 W", "CH3C(C)CH*": "C to 3 W (×2); C to 2 W", "H*": "H to 3 W"}, "along_the_path": {"before": {"eV_against_the_top_on_the_structures_mesh": -0.37, "parting_C3–H5_Å": 1.14, "bonded": "C to 3 W; C to 1 W; C to 2 W"}, "top": {"eV_against_the_top_on_the_structures_mesh": 0.0, "parting_C3–H5_Å": 1.53, "bonded": "C to 3 W; C to 1 W; C to 2 W; H to 1 W"}, "after": {"eV_against_the_top_on_the_structures_mesh": -0.6, "parting_C3–H5_Å": 2.41, "bonded": "C to 3 W; C to 1 W; C to 2 W; H to 3 W"}}, "at_the_top": {"bonds_to_the_slab_Å": {"C1–W(s)": [2.08, 2.17, 2.21], "C2–W(s)": [2.33], "C3–W(s)": [2.22, 2.32], "H5–W(s)": [1.88]}, "own_bonds_Å": {"C1–C2": 1.44, "C2–C3": 1.44, "C3–H4": 1.1, "C2–C6": 1.51, "C6–H7": 1.1, "C6–H8": 1.1, "C6–H9": 1.1}, "bader_charge_e": -1.49, "bader_charges_e": {"C1": -0.93, "C2": -0.08, "C3": -0.47, "H4": 0.04, "H5": -0.14, "C6": 0.03, "H7": 0.01, "H8": 0.02, "H9": 0.02}, "work_function_eV": {"clean": 5.02, "with_it": 4.58}, "d_band_centre_of_the_bonded_atoms_when_clean_eV": 0.0, "largest_move_of_a_slab_atom_Å": 0.12, "wavenumbers_cm-1": "1108i 102 130 174 244 246 366 379 466 560 581 628 849 887 984 1001 1086 1233 1287 1349 1421 1427 1515 2928 2979 2994 3024", "structure_Å": "C1 0.00 0.00 1.35; C2 -0.57 -0.96 2.25; C3 -1.81 -1.60 1.89; H4 -2.15 -2.36 2.61; H5 -2.86 -0.51 1.59; C6 0.16 -1.37 3.51; H7 -0.11 -2.39 3.83; H8 -0.10 -0.68 4.33; H9 1.24 -1.31 3.36; W(s) -0.40 -1.75 0.06; W(s) -1.33 1.00 -0.04; W(s) 1.39 0.89 0.10; W(s) -3.12 -1.62 0.10"}}, "run_times": ["a search for a fragment's poses with the learned potential PET-MAD (73 atoms): 256 s on 16 vCPUs (Intel Xeon).", "a search for a step's saddles with the learned potential PET-MAD (73 atoms): 398 s on 16 vCPUs (Intel Xeon).", "rev-vdW-DF2 search for a saddle and its ends in our DFT code, with the learned potential PET-MAD choosing the steps (73 atoms): 1,549 s on 16 vCPUs (Intel Xeon).", "rev-vdW-DF2 relaxation of a slab in our DFT code (64 atoms): 78 s on 16 vCPUs (Intel Xeon).", "rev-vdW-DF2 single point on a slab in our DFT code, with a search for lower electronic states, 3 runs (64 to 73 atoms): 122 to 322 s each on 16 vCPUs (AMD EPYC, Intel Xeon).", "r²SCAN+rVV10 single point on a slab in our DFT code, with a search for lower electronic states, 2 runs (64 to 73 atoms): 151 to 183 s each on 16 vCPUs (AMD EPYC).", "optB88-vdW single point on a slab in our DFT code, with a search for lower electronic states, 2 runs (64 to 73 atoms): 45 to 117 s each on 16 vCPUs (AMD EPYC, Intel Xeon).", "RPBE single point on a slab in our DFT code, with a search for lower electronic states, 2 runs (64 to 73 atoms): 29 to 159 s each on 16 vCPUs (AMD EPYC, Intel Xeon).", "searches for saddles and their ends with a learned potential, and not DFT (73 atoms): 16 s on one shared H100.", "rev-vdW-DF2 force constants of an adsorbate by finite differences in our DFT code, 2 runs (73 atoms): 928 to 1,039 s each on 16 vCPUs (AMD EPYC)."]}